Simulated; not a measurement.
{"formula": "Zr4In2CP", "space_group": "P-3m1", "property": "optical response and colour of a metal", "method": {"name": "r²SCAN", "program": "dft", "known_error": "In our tests on 21 metals, its reflectance near 633 nm missed the measured one by 4 percentage points in the median, but by 19 to 28 in copper, TiN and AuAl₂, and in an earlier test by 38 in VN."}, "notes": ["The spectrum is that of independent particles, without local fields or spin–orbit coupling. The free electrons' damping isn't calculated, but taken as 0.1 eV. The transitions between bands are smeared by 0.1 eV, and their lifetimes, which would smooth peaks and dips, are left out.", "A reflectance is a flat surface's at normal incidence, and the colour is that of its mirror reflection in daylight. They and ε are means over polarisations. The film is free-standing and has that mean ε, and the sunlight is AM1.5G. The sphere is far smaller than the wavelength, and a value for a range is a mean over photon energy.", "The lowest plasmon is taken as the first energy at which ε₁ rises through zero with an ε₂ under 2, or under 5 if that zero is sharp. The strongest peak of energy loss can lie far higher. Over 8 eV ε₁ often grazes zero, so the plasmon can be many eV wide, and another zero could have counted. Its energy hasn't been tested against measurement."], "values": {"unscreened_plasma_energy_of_free_electrons_eV": 3.0, "least_unscreened_plasma_energy_over_polarisations_eV": 2.03, "polarisation_of_plasmon_and_onset": "across c", "lowest_plasmon_eV": 16.26, "interband_onset_eV": null, "reflectance_percent": {"450 nm": 50, "550 nm": 51, "633 nm": 50, "650 nm": 51}, "permittivity_at_633_nm": {"ε1": 3.0, "ε2": 19}, "interband_ε2": {"0.5 eV": 32, "0.75 eV": 33, "1 eV": 30, "1.25 eV": 28, "1.5 eV": 26, "2 eV": 18, "3 eV": 12, "5 eV": 9.6}, "colour_CIELAB": {"L*": 76, "a*": -2, "b*": 1, "C*": 2}, "sunlight_absorbed_by_an_opaque_piece_percent": 47, "daylight_through_a_10_nm_film_percent": 24, "width_of_hyperbolic_range_eV": 0.0, "absorption_of_a_small_sphere_in_water_um2_per_um3": {"400 to 700 nm": 15, "700 to 1350 nm": 4.9}, "mean_interband_ε2_from_800_to_2500_nm": 30}, "structure": {"cell": {"a": 3.465, "c": 15.285}, "sites": [["Zr", "2d", "1/3", "2/3", 0.0797], ["Zr", "2d", "1/3", "2/3", 0.4005], ["In", "2d", "1/3", "2/3", 0.7594], ["C", "1a", 0, 0, 0], ["P", "1b", 0, 0, 0.5]], "relaxed_in": "r²SCAN", "starting_structure": "a calculated one from the Open Quantum Materials Database"}, "ground_state": {"method": "r²SCAN", "program": "dft", "energy_above_hull_meV_per_atom": 42, "magnetic_order": "none"}, "notes_on_the_results": {"notes": ["The free electrons' plasma energy is 3.00 eV (3.4 across c and 2.0 along c). The plasmon is given for light polarised across c, where the crystal conducts best. That polarisation's ε₁ first rises through zero at 0.56 eV, but with an ε₂ of 37 that is too damped to count as a plasmon. The lowest zero that is sharp, or has little loss, is the plasmon at 16.26 eV.", "For light polarised across c, the ε₂ of the transitions between bands is already over 1 at 0.3 eV, the lowest energy that is looked at, so no onset is given. A clear window, in which it stays under 1 just above the plasmon, is looked for only where the plasmon lies under 5 eV.", "At 633 nm, by axis, ε is 0.81 + 21i across c and 7.4 + 14i along c. Depending on the polarisation, it reflects 54% across c and 43% along c, a contrast of 11 points.", "The absorption of a small sphere of it in water has no strong, clear peak between 0.5 and 5 eV, but rises to 51 μm² per μm³ by 5 eV. The sphere's plasmon needs ε₁ near −3.5 and a small ε₂.", "From 3.95 eV to 5.44 eV, ε₁ is negative for one polarisation and positive for another, and that is the widest of several such stretches. But to count as hyperbolic it has to be larger in size than ε₂ in both, and no such range is 0.05 eV wide. Within that stretch it comes nearest at 5.00 eV, where ε is −2.1 + 8.8i across c and 3.6 + 11i along c."]}, "run_times": {"this_property": ["r²SCAN single point with independent-particle optics (8 atoms, 441 k-points, 110 bands, k·p interpolation between the k-points): 65 s on 4 vCPUs (AMD EPYC)."]}}